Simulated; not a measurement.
{"property": "adsorption energy", "adsorbate": "SF4", "adsorbate_name": "sulfur tetrafluoride", "adsorbate_formula": "F4S", "surface": "bare C54-TiSi₂(001)", "series": ["Adsorption of fluorinating gases on bare C54-TiSi₂(001), changing the gas", "Adsorption of compounds of S on bare C54-TiSi₂(001), changing the ligands", "Adsorption of the compounds MF4 on bare C54-TiSi₂(001), changing the central atom M", "Adsorption of SF4 on bare silicides and aluminides, changing the compound"], "definition": "The energy of the slab with one adsorbate, less those of the relaxed clean slab and the free adsorbate, so that a negative one means binding. It has no zero-point, thermal or spin–orbit term.", "method": "Plane-wave PAW DFT, with a dipole correction and Gaussian smearing of 0.2 eV, extrapolated to none. r²SCAN+rVV10 relaxed the slabs at a cutoff of 570 eV with a shifted 2×2 mesh, and their energies are single points with a Γ-centred 3×3 mesh. rev-vdW-DF2, vdW-DF2 and optB88-vdW each relaxed the lowest structure and its references again, with no search of its own (so a looser form may be lower in it) and with the slab scaled to its own lattice, at 510 eV (570 for vdW-DF2 and optB88-vdW). The free adsorbate is in a box, at Γ with 0.01 eV of smearing. The DFT code's cutoffs are the middle of a smooth edge, and its single points have its search for lower electronic states. The slab's runs have no spin.", "slab": "The slab was cut from the bulk crystal, with 4 atomic layers. The lowest 2 are held at the bulk's places. Its cell has 32 Ti and 64 Si, and one adsorbate on one side, which is 0.64 per nm².", "search": "The learned potential PET-MAD with D3 and another learned potential proposed poses from 208 starts and 48 further moves. DFT took a few steps in 20 trials, and went on to relax 7. The search was for the whole molecule, and didn't look for its reactions, whose products may lie much lower. Starts were put in contact, so a barrier may lie between the gas and a structure here.", "known_errors": "This sort of face wasn't checked against measurements. On others r²SCAN+rVV10 mostly bound small adsorbates too strongly, with mean errors of 23% for atoms, radicals and CO on bare metals, 31% for other molecules there and 41% on bare conducting compounds. Against the RPA on its own structures, on Cu, Ru, Mo and TiN, r²SCAN+rVV10 bound molecules more strongly by 0.42 eV on average (44%, in 38 cases), and atoms and radicals by 0.45 eV (12%, in 17). rev-vdW-DF2 did so by 21% and 13%. In 70 random cases, two searches that were at least as thorough as this one differed by over 0.05 eV in five (by up to 1.2 eV, or about 50%), and in a sixth only one of them found a minimum with the molecule whole. So a lower structure is missed in a few per cent or more. In 25 cases, 1.3 to 2 times the area moved the energy by 0.02 eV on average (1%), and 0.19 at most. On ten metallic faces two more held layers moved CO's and O's energies by 0.06 eV on average (2%), and by 0.13 at most.", "notes": ["This four-layer slab takes a slight (2×1) distortion, which is calculated and not a measured one.", "The energies here count from a higher, metastable form."], "outcome": "No start stayed whole when DFT relaxed it, even one that began with no bond to the surface, so there is no value for the whole adsorbate. The rest is for the lowest product of those starts or of the same at other sites, which needn't be the lowest that there is.", "energy_of_that_product_eV": {"r²SCAN+rVV10": -12.44, "rev-vdW-DF2": -11.91, "vdW-DF2": null, "optB88-vdW": -12.19}, "why_null": {"vdW-DF2": "The slab doesn't keep its form in that functional, where atoms of the clean one moved by up to 1.0 Å."}, "agreement": "The 3 functionals agree on the sign. They span 0.53 eV, or 4% of r²SCAN+rVV10's value.", "in_r²SCAN+rVV10": {"geometry": {"about": "A bond here is a distance within 0.4 Å of the sum of two covalent radii, or 0.3 Å with H.", "binding": "It is split into S (bonded to the surface's Si and Ti), 3 × F (bonded to the surface's Ti) and F (bonded to the surface's Si and Ti). Within the adsorbate 4 S–F bonds opened.", "bonds_to_the_surface": {"adsorbate F (which had bonds to 1 S) to surface Ti": {"ang": [1.79, 1.79, 1.79, 2.29], "bond_index_ICOBI": [0.82, 0.82, 0.8, 0.18]}, "adsorbate S (which had bonds to 4 F) to surface Ti": {"ang": [2.5], "bond_index_ICOBI": [0.47]}, "adsorbate S (which had bonds to 4 F) to surface Si": {"ang": [2.23, 2.23], "bond_index_ICOBI": [0.73, 0.72]}, "adsorbate F (which had bonds to 1 S) to surface Si": {"ang": [1.75], "bond_index_ICOBI": [0.44]}}, "height_of_its_lowest_S_over_the_outermost_Si_and_Ti_ang": 1.48, "largest_move_in_the_slab_but_for_H_ang": {"Si": 0.38}, "shortest_distance_to_its_periodic_images_ang": 5.32}, "rVV10's_term_within_the_whole_eV": -0.29, "bader_charges_e": {"net_on_the_adsorbate's_atoms": -4.21, "at_its_closest_bonds_before_and_after": {"adsorbate S (which had bonds to 4 F)": [2.69, -1.3], "surface Si": [-0.66, 0.05], "adsorbate F (which had bonds to 1 S)": [-0.66, -0.67], "surface Ti": [1.23, 1.53]}}, "dipole_of_the_free_adsorbate_debye": 0.59, "work_function_clean_and_covered_eV": [3.84, 4.79], "d_band_centre_of_the_clean_site_from_the_fermi_level_eV": {"Ti": 0.96}, "other_relaxed_structures": [{"binding": "It is split into S (bonded to the surface's Si and Ti), 3 × F (bonded to the surface's Ti) and F (bonded to the surface's Si). Within the adsorbate 4 S–F bonds opened.", "energy_from_the_same_zero_eV": -12.41}], "structure": {"about": "In Å, from the slab's nearest atom, with z along the outward normal.", "cell_ang": [[12.547, 0.0, 0.0], [-1.763, 12.492, 0.0], [0.0, 0.0, 27.0]], "adsorbate": ["S 2.30 -3.41 1.38", "F 2.89 -0.44 1.85", "F 6.56 -3.79 1.91", "F 7.20 1.05 1.90", "F -0.45 -0.96 1.39"], "nearest_atoms_of_the_slab": ["Si 0.00 0.00 0.00", "Ti 7.23 0.98 0.11", "Ti 6.45 -3.74 0.12", "Ti 2.84 -0.53 0.06", "Si 3.89 -3.08 -0.15", "Si 0.77 -3.01 -0.19", "Ti -1.73 -2.18 -0.08", "Ti 1.87 -5.37 -0.11", "Si -2.53 0.43 -0.17", "Si 1.89 1.94 -0.12", "Si 4.50 1.68 -0.17", "Si 6.35 3.62 -0.08", "Si 7.26 -6.41 -0.08", "Si 9.17 -4.36 -0.17", "Si 8.18 -1.49 -0.14", "Si 5.65 -1.25 -0.15", "Si 9.00 3.15 -0.17", "Si 4.67 -5.91 -0.15", "Ti 0.52 -1.40 -2.12", "Si -0.88 -4.82 -0.06", "Si 1.44 -4.03 -2.25", "Ti -0.83 2.49 -0.14"]}}, "as_the_other_functionals_relaxed_it": {"rev-vdW-DF2": {"lattice_longer_by_percent": 0.6, "bond_from_its_F_to_Ti_ang": 1.8}, "optB88-vdW": {"lattice_longer_by_percent": 1.0, "bond_from_its_F_to_Ti_ang": 1.81}}, "orbital_levels_from_the_vacuum_eV": {"about": "An empty level within 1.2 eV of the vacuum is left out.", "r²SCAN+rVV10": {"free_adsorbate": {"highest_filled": -8.72, "lowest_empty": -3.04}}}, "runs_below": "They are those on the slab with its adsorbate, and any that ran out of memory. The references' had like inputs, and are left out with their warnings. The first steps were stopped after six on purpose, which the DFT code can call a failure.", "run_times": ["relaxations with a learned potential, and not DFT (101 atoms): 41 s on one shared H100.", "search for poses with the learned potential PET-MAD-S 1.6.0 and D3 (101 atoms): 1,220 s on 16 vCPUs (AMD EPYC).", "r²SCAN+rVV10 first steps from several poses in the DFT code, 6 runs (101 atoms): 462 to 3,005 s each on 8 vCPUs (AMD EPYC, Intel Xeon).", "r²SCAN+rVV10 relaxation, 6 runs (101 atoms): 421 to 1,973 s each on 8 vCPUs (AMD EPYC, Intel Xeon).", "r²SCAN+rVV10 single point, 2 runs (101 atoms): 194 to 1,850 s each on 16 vCPUs (AMD EPYC, Intel Xeon).", "rev-vdW-DF2 relaxation (101 atoms): 117 s on 8 vCPUs (AMD EPYC).", "rev-vdW-DF2 single point (101 atoms): 89 s on 16 vCPUs (Intel Xeon).", "vdW-DF2 relaxation (101 atoms): 419 s on 8 vCPUs (AMD EPYC).", "vdW-DF2 single point (101 atoms): 52 s on 16 vCPUs (AMD EPYC).", "optB88-vdW relaxation (101 atoms): 237 s on 8 vCPUs (AMD EPYC).", "optB88-vdW single point (101 atoms): 84 s on 16 vCPUs (AMD EPYC)."]}